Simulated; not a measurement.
{"formula": "FePd5As", "space_group": "P4/mmm", "property": "plasma frequency and Fermi velocity", "method": {"name": "r²SCAN", "program": "The DFT code and BoltzTraP2 26.3.1", "known_error": "In our tests on 28 metals, its plasma frequencies missed the measured ones by 13% in the median and were mostly too high, most of all in the magnets Fe and FeSn, at 1.7 and 2.6 times the measured."}, "notes": ["BoltzTraP2 interpolated the bands from 266 irreducible k-points. The sums over the Fermi surface are at 300 K, without spin–orbit coupling. The plasma frequency is Drude's, unscreened. All electrons are taken to have one mean free path λ, which isn't calculated. Correlations that make electrons heavier are left out.", "These are the figures of the magnetic order that is given, and can change much with that order.", "The remaining notes are on the crystal's structure and ground state.", "r²SCAN can give a metal moments that are too large, or that the real one lacks, and can choose the wrong order."], "structure": {"cell": {"a": 3.936, "c": 6.92}, "sites": [["Fe", "1a", 0, 0, 0], ["Pd", "1c", 0.5, 0.5, 0], ["Pd", "4i", 0, 0.5, 0.2772], ["As", "1d", 0.5, 0.5, 0.5]], "relaxed_in": "r²SCAN", "starting_structure": "a calculated one from the Open Quantum Materials Database"}, "values": {"plasma_frequency_eV": 2.76, "rms_fermi_velocity_1e5_m_per_s": 4.23, "resistivity_times_mean_free_path_1e-16_ohm_m2": 30.2, "lowest_plasma_frequency_eV": 2.49, "highest_plasma_frequency_eV": 2.89, "resistivity_times_mean_free_path_along_best_axis_1e-16_ohm_m2": 25.7, "resistivity_times_mean_free_path_along_worst_axis_1e-16_ohm_m2": 46.8}, "ground_state": {"method": "r²SCAN", "program": "dft", "energy_above_hull_meV_per_atom": 0, "magnetic_order": "antiferromagnetic"}, "notes_on_the_results": {"notes": ["The plasma frequency is 2.89 eV in the ab plane and 2.49 along c, with a root mean square of 2.76. On their own k-mesh, these sums have 0.25 states per eV and atom at the Fermi level.", "The resistivity times λ is 25.7 × 10⁻¹⁶ Ω m² in the ab plane and 46.8 along c, with a harmonic mean of 30.2."]}, "run_times": {"this_property": ["r²SCAN single point with band energies, 5 runs (14 atoms, 400 k-points, spin-polarised): from 20 s (bands at 56 k-points) to 67 s (bands at 320 k-points) on 16 vCPUs (AMD EPYC), summing to 3.8 min.", "BoltzTraP2, band interpolation and Boltzmann transport, 3 runs (14 atoms, 16 bands): from 6 s (110 irreducible k-points) to 7 s (266 irreducible k-points) on 4 vCPUs (AMD EPYC), summing to 20 s.", "Together these used 61 vCPU-minutes."]}}